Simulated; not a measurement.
{"formula": "K4TlNp3O12", "space_group": "Im-3m", "property": "magnetic ground state among collinear orders", "method": {"name": "r²SCAN+U (U = 1 eV on Np)", "program": "dft", "known_error": "Our tests don't give its error for the magnetic order of a compound of Np or Pu, and it can choose the wrong order, or give one to a crystal that really has none."}, "notes": ["The moments are spins alone, and a site's is that within a sphere whose radius is about 0.4 of its atom's shortest bond.", "The values with spin–orbit coupling rest on a further run, with no atom moved and the spins started along c. All the others leave it out. A small change in an actinide's spin doesn't show that the coupling matters little.", "The moments on neptunium are the spins alone, without the orbital moment, which opposes the spin and is usually as large or larger. The real moments on neptunium, and their order, may be quite different, or they may vanish."], "caution": "Some of these results are doubtful; see the notes after them.", "values": {"magnetic_order": "antiferromagnetic", "kind_of_order_is_decided_in_this_method": true, "net_moment_μB_per_formula_unit": 0.0, "site_moments_μB": {"Tl": [0.15, -0.15], "Np": [1.09, -1.09]}, "with_spin_orbit": {"sizes_of_spin_moments_μB": {"Np": 1.02}}, "without_it_on_the_same_k_points": {"sizes_of_spin_moments_μB": {"Np": 1.09}}, "list_of_orders": [{"order": "the ground state's order (spins opposed in all of the Np–Np pairs at 4.30 Å)", "energy_meV_per_magnetic_atom": -13.2}, {"order": "parallel spins", "energy_meV_per_magnetic_atom": 0}, {"order": "spins opposed in 2/3 of the Np–Np pairs at 4.30 Å", "energy_meV_per_magnetic_atom": 22}, {"order": "spins opposed in 1/3 of the Np–Np pairs at 4.30 Å", "energy_meV_per_magnetic_atom": 29}]}, "structure": {"cell": {"a": 8.6}, "sites": [["K", "8c", 0.25, 0.25, 0.25], ["Tl", "2a", 0, 0, 0], ["Np", "6b", 0, 0.5, 0.5], ["O", "12d", 0.25, 0, 0.5], ["O", "12e", 0.276, 0, 0]], "relaxed_in": "r²SCAN+U (U = 1 eV on Np)", "starting_structure": "a calculated one from the Alexandria database"}, "ground_state": {"method": "r²SCAN+U", "program": "dft", "energy_above_hull_meV_per_atom": 23}, "notes_on_the_results": {"notes": ["By their coarse meshes of k-points, the list's energies can be several meV off.", "Spins are opposed in all of the Np–Np pairs at 4.30 Å and in none at 6.08 Å. The spins form alternating (111) layers, 2.5 Å apart. The pairs that O bridges at over 140° are Np–O–Np at 4.30 Å (180°), all opposed.", "This is the lowest state found from five collinear starts. The list's distances and energies, per Np, are from rougher runs with fewer k-points, on the structure relaxed from parallel spins. With the full k-points, and relaxed only where that promised a gain, this state lies 13.4 meV per Np below parallel spins. Relaxing this order promised next to no gain, so its structure is the one to which the parallel start relaxed. The list leaves out the state without moments, which lies at +956.", "The electrons with a U may settle in several states, and this is the lowest that a search found in this cell.", "The crystal comes out as a metal with its U, which suits insulators: a U favours moments, and an order of charges or orbitals that would open a gap can be missed.", "Spin–orbit coupling takes the ground state's density of states at the Fermi level from 0.02 to 0.08 per eV per atom."]}}